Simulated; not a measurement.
{"formula": "Cu2SeS3", "space_group": "Pm", "property": "Bader charges", "method": {"name": "r²SCAN, with Bader's analysis of the density", "program": "our DFT code", "known_error": "In our tests on over 100 crystals, our DFT code's and VASP's mean charges of an element differed by 0.01 e in the median, and by about 0.3 e at most, in perchlorates, where our DFT code's match a calculation with all the electrons."}, "notes": ["Sites are numbered by element in the order of the structure's list, and are given only where an element's atoms differ by 0.05 e or more.", "A Bader charge is not an oxidation state: in a salt it's usually smaller, and in an alloy it also counts how the atoms share the space.", "Our own script averages the atoms' charges, and gives any maximum of the density on a bond between two like atoms of a non-metal or metalloid to those atoms.", "Electrons between the atoms, as in an electride, count as an atom's unless the density has a maximum there."], "values": {"mean_charges_e": {"Cu": 0.64, "Se": -0.1, "S": -0.4}, "charges_of_unlike_sites_e": {"S1": -0.48, "S2": -0.36, "S3": -0.35}, "mean_basin_volumes_Å3": {"Cu": 11.3, "Se": 21.5, "S": 19.7}}, "structure": {"cell": {"a": 4.782, "b": 3.636, "c": 5.931, "beta": 90.17}, "sites": [["Cu", "1a", 0, 0, 0], ["Cu", "1b", 0.4755, 0.5, 0.4768], ["Se", "1a", 0.8107, 0, 0.6022], ["S", "1a", 0.1716, 0, 0.379], ["S", "1b", 0.3205, 0.5, 0.8894], ["S", "1b", 0.6631, 0.5, 0.0938]], "relaxed_in": "r²SCAN", "starting_structure": "a calculated one from the Open Quantum Materials Database"}, "ground_state": {"method": "r²SCAN", "program": "our DFT code", "energy_above_hull_meV_per_atom": 34, "magnetic_order": "none"}, "run_times": {"this_property": ["Our DFT code, r²SCAN single point with Bader charges (6 atoms, 840 k-points): 48 s on 4 vCPUs (AMD EPYC)."]}}